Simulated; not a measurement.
{"formula": "Ba2Zn2Sn", "space_group": "Cmmm", "property": "Bader charges", "method": {"name": "r²SCAN, with Bader's analysis of the density", "program": "our DFT code", "known_error": "In our tests on over 100 crystals, our DFT code's and VASP's mean charges of an element differed by 0.01 e in the median, and by about 0.3 e at most, in perchlorates, where our DFT code's match a calculation with all the electrons."}, "notes": ["A Bader charge is not an oxidation state: in a salt it's usually smaller, and in an alloy it also counts how the atoms share the space.", "Our own script averages the atoms' charges, and gives any maximum of the density on a bond between two like atoms of a non-metal or metalloid to those atoms.", "Electrons between the atoms, as in an electride, count as an atom's unless the density has a maximum there.", "The values leave out spin–orbit coupling."], "structure": {"cell": {"a": 4.861, "b": 15.046, "c": 4.261}, "sites": [["Ba", "4i", 0, 0.1171, 0], ["Zn", "4j", 0, 0.294, 0.5], ["Sn", "2c", 0.5, 0, 0.5]], "relaxed_in": "r²SCAN", "starting_structure": "a calculated one from the Alexandria database"}, "values": {"mean_charges_e": {"Ba": 1.15, "Zn": -0.51, "Sn": -1.26}, "mean_basin_volumes_Å3": {"Ba": 28.8, "Zn": 27.2, "Sn": 43.8}}, "ground_state": {"method": "r²SCAN", "program": "our DFT code", "energy_above_hull_meV_per_atom": 148, "magnetic_order": "none"}, "run_times": {"this_property": ["Our DFT code, r²SCAN single point with Bader charges (5 atoms, 576 k-points): 18 s on 4 vCPUs (AMD EPYC)."]}}